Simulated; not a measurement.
{"formula": "MnFe2SnN", "space_group": "P4/mmm", "property": "optical response and colour of a metal", "method": {"name": "r²SCAN", "program": "dft", "known_error": "In our tests on 21 metals, its reflectance near 633 nm missed the measured one by 4 percentage points in the median, but by 19 to 28 in copper, TiN and AuAl₂, and in an earlier test by 38 in VN."}, "notes": ["The spectrum is that of independent particles, without local fields or spin–orbit coupling. The free electrons' damping isn't calculated, but taken as 0.1 eV. The transitions between bands are smeared by 0.1 eV, and their lifetimes, which would smooth peaks and dips, are left out.", "A reflectance is a flat surface's at normal incidence, and the colour is that of its mirror reflection in daylight. They and ε are means over polarisations. The film is free-standing and has that mean ε, and the sunlight is AM1.5G. The sphere is far smaller than the wavelength, and a value for a range is a mean over photon energy.", "These are the figures of the magnetic order that is given, and can change much with that order. The plasma energy and colour can be far off if the moments are false.", "The lowest plasmon is taken as the first energy at which ε₁ rises through zero with an ε₂ under 2, or under 5 if that zero is sharp. The strongest peak of energy loss can lie far higher. Over 8 eV ε₁ often grazes zero, so the plasmon can be many eV wide, and another zero could have counted. Its energy hasn't been tested against measurement.", "The remaining notes are on the crystal's structure and ground state.", "r²SCAN can give a metal moments that are too large, or that the real one lacks, and can choose the wrong order.", "r²SCAN puts the magnetic metals Cr, Fe and Co too low in energy beside many of their compounds, so this crystal's energy above the hull may be too high."], "structure": {"cell": {"a": 3.923, "c": 4.122}, "sites": [["Mn", "1a", 0, 0, 0], ["Fe", "2e", 0, 0.5, 0.5], ["Sn", "1c", 0.5, 0.5, 0], ["N", "1b", 0, 0, 0.5]], "relaxed_in": "r²SCAN", "starting_structure": "a calculated one from the Alexandria database"}, "values": {"unscreened_plasma_energy_of_free_electrons_eV": 3.76, "least_unscreened_plasma_energy_over_polarisations_eV": 3.45, "polarisation_of_plasmon_and_onset": "along c", "lowest_plasmon_eV": 15.34, "interband_onset_eV": null, "reflectance_percent": {"450 nm": 51, "550 nm": 52, "633 nm": 53, "650 nm": 53}, "permittivity_at_633_nm": {"ε1": 2.6, "ε2": 22}, "interband_ε2": {"0.5 eV": 35, "0.75 eV": 23, "1 eV": 23, "1.25 eV": 25, "1.5 eV": 25, "2 eV": 21, "3 eV": 13, "5 eV": 8.3}, "colour_CIELAB": {"L*": 77, "a*": 0, "b*": 1, "C*": 1}, "sunlight_absorbed_by_an_opaque_piece_percent": 46, "daylight_through_a_10_nm_film_percent": 23, "width_of_hyperbolic_range_eV": 0.0, "absorption_of_a_small_sphere_in_water_um2_per_um3": {"400 to 700 nm": 15, "700 to 1350 nm": 4.9}, "mean_interband_ε2_from_800_to_2500_nm": 25}, "ground_state": {"method": "r²SCAN", "program": "dft", "energy_above_hull_meV_per_atom": 165, "magnetic_order": "ferrimagnetic"}, "notes_on_the_results": {"notes": ["The free electrons' plasma energy is 3.76 eV (3.5 across c and 4.3 along c). The plasmon is given for light polarised along c, where the crystal conducts best. That polarisation's ε₁ first rises through zero at 1.30 eV, but with an ε₂ of 22 that is too damped to count as a plasmon. The lowest zero that is sharp, or has little loss, is the plasmon at 15.34 eV.", "For light polarised along c, the ε₂ of the transitions between bands is already over 1 at 0.3 eV, the lowest energy that is looked at, so no onset is given. A clear window, in which it stays under 1 just above the plasmon, is looked for only where the plasmon lies under 5 eV.", "At 633 nm, depending on the polarisation, it reflects 54% across c and 51% along c, a contrast of 3 points.", "The absorption of a small sphere of it in water has no strong, clear peak between 0.5 and 5 eV, but rises to 55 μm² per μm³ by 5 eV. The sphere's plasmon needs ε₁ near −3.5 and a small ε₂.", "From 4.58 eV to 5.51 eV, ε₁ is negative for one polarisation and positive for another, and that is the widest of several such stretches. But to count as hyperbolic it has to be larger in size than ε₂ in both, and no such range is 0.05 eV wide. Within that stretch it comes nearest at 5.24 eV, where ε is −0.89 + 8.0i across c and 1.5 + 7.0i along c."]}, "run_times": {"this_property": ["r²SCAN single point with independent-particle optics (5 atoms, 1,296 k-points, 648-point k-mesh for the optics, 71 bands, k·p interpolation between the k-points, spin-polarised): 62 s on 4 vCPUs (AMD EPYC)."]}}